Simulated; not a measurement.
{"formula": "Mg2AuGe", "space_group": "Pmmn", "property": "Mössbauer parameters", "of": {"nucleus": "197Au"}, "method": {"name": "r²SCAN", "program": "dft", "known_error": "Those of linear gold(I) were 11 to 38% too small, and those of square-planar gold(III) up to 1.9 mm/s off, most of all where the measured one is near zero."}, "notes": ["Spin–orbit coupling is left out, which can move the gradients at and beside Au. In our tests it moved some heavy elements' by next to nothing, and Bi's in Bi₂Se₃ by over half.", "The line was fitted to shifts from −1.47 to +2.45 mm/s, so one outside that range may be further off."], "structure": {"origin_choice": 2, "cell": {"a": 4.691, "b": 6.426, "c": 4.776}, "sites": [["Mg", "4e", 0.25, 0.5006, 0.2128], ["Au", "2a", 0.25, 0.25, 0.7035], ["Ge", "2b", 0.25, 0.75, 0.7064]], "relaxed_in": "r²SCAN", "starting_structure": "a calculated one from the Alexandria database"}, "values": {"sites": {"Au": {"isomer_shift_mm_per_s": null, "quadrupole_splitting_mm_per_s": 0.09, "Vzz_1e21_V_per_m2": 0.84, "asymmetry": 0.07, "Vzz_axis": "along b"}}}, "ground_state": {"method": "r²SCAN", "program": "dft", "energy_above_hull_meV_per_atom": 117, "magnetic_order": "none"}, "notes_on_the_results": {"notes": ["The parameters are for atoms at rest. Velocities are for the γ ray of 77.3 keV. The splitting has the sign of eQVzz, for the ground level's tabulated quadrupole moment Q of +547 mb (Stone, IAEA, INDC(NDS)-0833, 2021).", "At Au the isomer shift comes out as +4.50 mm/s.", "At Au, a coarser mesh of k-points changes the quadrupole splitting by 0.02 mm/s.", "By Löwdin's projections in the DFT code, Au's d orbitals hold 9.78 electrons, and dxy + dx²−y² − (dxz + dyz)/2 − dz² is −0.01, with z along the axis of Vzz. These counts move charge from anions to cations, so they compare only between sites with like neighbours, and to about 0.03 electron. A positive imbalance makes Vzz more positive, but uneven p orbitals, which aren't counted, often outweigh it.", "The isomer shift is against a source in Pt, from the density at the nucleus by a straight line that is fitted to the measured shifts of 12 sites. It misses those by nearly a fifth of their range, so the shift isn't given as a value."]}, "run_times": {"this_property": ["r²SCAN single point with electric field gradients (8 atoms, 2,592 k-points): 1.9 min on 4 vCPUs (Intel Xeon).", "r²SCAN single point with electric field gradients on a coarser k-mesh as a check (8 atoms, 1,260 k-points): 50 s on 4 vCPUs (Intel Xeon).", "r²SCAN single point (8 atoms, 640 k-points): 42 s on 4 vCPUs (Intel Xeon).", "Together these used 14 vCPU-minutes."]}}